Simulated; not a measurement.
{"series": "Ions by the loss of PH3 from W(CO)ₙ(PH3), in the gas", "what_changes": "the number of CO ligands, n", "about": "These values are gathered from the members' own records, and the series may have further members that aren't given here. A pair of members is compared in the methods that have both. The methods disagree on it if two put it in opposite orders, each by more than any stated margin, and it's otherwise too close to tell if one is within that margin. Signs are counted likewise. A percentage is null where the mean size is within the margin. Agreement between methods doesn't show that they're right.", "quantities": [{"quantity": "the threshold at 0 K of dissociative ionisation, in eV", "methods_and_checks": ["A threshold is the least energy that an electron has to bring for the parts at rest, with no barrier or resonance calculated, and a negative one means that the step gives out energy. Single points in PySCF, in a triple-zeta basis with diffuse functions (quadruple zeta for CCSD(T)), on ωB97X-D3(BJ) structures, with a shared spin–orbit shift and, unless the value is vertical, zero-point energy. A member may never have been made. Each ion has the lowest form that any start reached. Other isomers weren't searched for, and may lie lower. The check that follows covers only the members that are marked as within it. On 16 measured thresholds of dissociative ionisation (of halomethanes, three hydrides and three carbonyls), ωB97M-V is off by a mean of 0.25 eV (2.1%), which passes the limit of 3% that was set beforehand, as do its trends."], "members": [{"member": "e⁻ + W(PH3) → W⁺ + PH3 + 2 e⁻", "note": "The methods disagree on the spin of W(PH3): the septet is lower in PBE0-D3(BJ) and r²SCAN-D4, by up to 0.36 eV. The relaxed W(PH3) is taken as the quintet in every method.", "ωB97M-V": 8.55, "PBE0-D3(BJ)": 8.49, "r²SCAN-D4": 8.48, "B2GP-PLYP-D3(BJ)": 8.59, "CCSD(T)": 8.5}, {"member": "e⁻ + W(CO)2(PH3) → W(CO)2⁺ + PH3 + 2 e⁻", "note": "ωB97M-V is 0.48 eV from CCSD(T) for this value, so the main value is unsure. CCSD(T) is unsure, since its triples move it by 0.65 eV for this value. Its own record has more doubts.", "ωB97M-V": 8.94, "PBE0-D3(BJ)": 9.45, "r²SCAN-D4": 9.53, "B2GP-PLYP-D3(BJ)": 9.8, "CCSD(T)": 9.42}, {"member": "e⁻ + W(CO)3(PH3) → W(CO)3⁺ + PH3 + 2 e⁻", "ωB97M-V": 9.28, "PBE0-D3(BJ)": 9.74, "r²SCAN-D4": 9.8, "B2GP-PLYP-D3(BJ)": 9.94, "CCSD(T)": 9.62}, {"member": "e⁻ + W(CO)4(PH3) → W(CO)4⁺ + PH3 + 2 e⁻", "note": "ωB97M-V lies 0.51 eV outside the other functionals' range for this value, so the main value is unsure. In smaller compounds of transition metals where it did so, CCSD(T) usually lay towards the others.", "ωB97M-V": 9.4, "PBE0-D3(BJ)": 9.9, "r²SCAN-D4": 9.99, "B2GP-PLYP-D3(BJ)": 10.1}, {"member": "e⁻ + W(CO)5(PH3) → W(CO)5⁺ + PH3 + 2 e⁻", "note": "ωB97M-V lies 0.54 eV outside the other functionals' range for this value, so the main value is unsure. In smaller compounds of transition metals where it did so, CCSD(T) usually lay towards the others.", "ωB97M-V": 9.54, "PBE0-D3(BJ)": 10.09, "r²SCAN-D4": 10.18, "B2GP-PLYP-D3(BJ)": 10.27}], "agreement": {"margin": 0.05, "all methods": {"on_each_member's_sign": {"agree": 5, "disagree": 0}, "on_each_pair's_order": {"agree": 10, "disagree": 0}}, "PBE0-D3(BJ) against ωB97M-V": {"on_each_member's_sign": {"agree": 5, "disagree": 0}, "on_each_pair's_order": {"agree": 10, "disagree": 0}, "mean_difference": 0.392, "mean_absolute_difference_as_percent_of_the_mean_size": 4.6, "mean_absolute_difference_in_changes_between_members_as_percent_of_their_mean_size": 52.0}, "r²SCAN-D4 against ωB97M-V": {"on_each_member's_sign": {"agree": 5, "disagree": 0}, "on_each_pair's_order": {"agree": 10, "disagree": 0}, "mean_difference": 0.454, "mean_absolute_difference_as_percent_of_the_mean_size": 5.3, "mean_absolute_difference_in_changes_between_members_as_percent_of_their_mean_size": 61.1}, "B2GP-PLYP-D3(BJ) against ωB97M-V": {"on_each_member's_sign": {"agree": 5, "disagree": 0}, "on_each_pair's_order": {"agree": 10, "disagree": 0}, "mean_difference": 0.598, "mean_absolute_difference_as_percent_of_the_mean_size": 6.5, "mean_absolute_difference_in_changes_between_members_as_percent_of_their_mean_size": 70.1}, "CCSD(T) against ωB97M-V": {"on_each_member's_sign": {"agree": 3, "disagree": 0}, "on_each_pair's_order": {"agree": 3, "disagree": 0}, "mean_difference": 0.257, "mean_absolute_difference_as_percent_of_the_mean_size": 3.2, "mean_absolute_difference_in_changes_between_members_as_percent_of_their_mean_size": 72.6}}}, {"quantity": "the threshold at 0 K of dissociative attachment, with the electron on what remains, in eV", "methods_and_checks": ["A threshold is the least energy that an electron has to bring for the parts at rest, with no barrier or resonance calculated, and a negative one means that the step gives out energy. Single points in PySCF, in a triple-zeta basis with diffuse functions (quadruple zeta for CCSD(T)), on ωB97X-D3(BJ) structures, with a shared spin–orbit shift and, unless the value is vertical, zero-point energy. A member may never have been made. Each ion has the lowest form that any start reached. Other isomers weren't searched for, and may lie lower. Thresholds of attachment aren't checked against measurements."], "members": [{"member": "e⁻ + W(PH3) → W⁻ + PH3", "note": "The methods disagree on the spin of W(PH3): the septet is lower in PBE0-D3(BJ) and r²SCAN-D4, by up to 0.36 eV. The relaxed W(PH3) is taken as the quintet in every method. The spin–orbit shift, which is only rough for a transition metal's ions, is 0.37 eV for this value.", "ωB97M-V": -0.09, "PBE0-D3(BJ)": -0.08, "r²SCAN-D4": -0.13, "B2GP-PLYP-D3(BJ)": 0.05, "CCSD(T)": -0.23}, {"member": "e⁻ + W(CO)2(PH3) → W(CO)2⁻ + PH3", "note": "In ωB97M-V, W(CO)2⁻ is a mixture of spins (⟨S²⟩ is 1.28, against 0.75 for a pure doublet), and no energy is corrected for that.", "ωB97M-V": 0.29, "PBE0-D3(BJ)": 0.48, "r²SCAN-D4": 0.38, "B2GP-PLYP-D3(BJ)": 0.68, "CCSD(T)": 0.29}, {"member": "e⁻ + W(CO)3(PH3) → W(CO)3⁻ + PH3", "ωB97M-V": -0.16, "PBE0-D3(BJ)": -0.19, "r²SCAN-D4": -0.3, "B2GP-PLYP-D3(BJ)": -0.12, "CCSD(T)": -0.36}, {"member": "e⁻ + W(CO)4(PH3) → W(CO)4⁻ + PH3", "ωB97M-V": -0.29, "PBE0-D3(BJ)": -0.35, "r²SCAN-D4": -0.53, "B2GP-PLYP-D3(BJ)": -0.19}, {"member": "e⁻ + W(CO)5(PH3) → W(CO)5⁻ + PH3", "ωB97M-V": -0.43, "PBE0-D3(BJ)": -0.52, "r²SCAN-D4": -0.74, "B2GP-PLYP-D3(BJ)": -0.28}], "agreement": {"margin": 0.05, "all methods": {"on_each_member's_sign": {"agree": 4, "disagree": 0, "too_close_to_tell": 1}, "on_each_pair's_order": {"agree": 10, "disagree": 0}}, "PBE0-D3(BJ) against ωB97M-V": {"on_each_member's_sign": {"agree": 5, "disagree": 0}, "on_each_pair's_order": {"agree": 10, "disagree": 0}, "mean_difference": 0.004, "mean_absolute_difference_as_percent_of_the_mean_size": 30.2, "mean_absolute_difference_in_changes_between_members_as_percent_of_their_mean_size": 38.4}, "r²SCAN-D4 against ωB97M-V": {"on_each_member's_sign": {"agree": 5, "disagree": 0}, "on_each_pair's_order": {"agree": 10, "disagree": 0}, "mean_difference": -0.128, "mean_absolute_difference_as_percent_of_the_mean_size": 65.1, "mean_absolute_difference_in_changes_between_members_as_percent_of_their_mean_size": 61.0}, "B2GP-PLYP-D3(BJ) against ωB97M-V": {"on_each_member's_sign": {"agree": 4, "disagree": 0, "too_close_to_tell": 1}, "on_each_pair's_order": {"agree": 10, "disagree": 0}, "mean_difference": 0.164, "mean_absolute_difference_as_percent_of_the_mean_size": 65.1, "mean_absolute_difference_in_changes_between_members_as_percent_of_their_mean_size": 45.7}, "CCSD(T) against ωB97M-V": {"on_each_member's_sign": {"agree": 3, "disagree": 0}, "on_each_pair's_order": {"agree": 3, "disagree": 0}, "mean_difference": -0.113, "mean_absolute_difference_as_percent_of_the_mean_size": 63.0, "mean_absolute_difference_in_changes_between_members_as_percent_of_their_mean_size": 44.4}}}]}